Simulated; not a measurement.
{"formula": "Mg3Ni2RhIn3", "space_group": "P-62m", "property": "electric field gradients and quadrupole couplings", "method": {"name": "r²SCAN", "program": "our DFT code", "known_error": "In our tests on 74 crystals, 83 quadrupole couplings of various elements lay typically 10% from the measured ones, and within 25% four times in five, though small ones can be far off."}, "notes": ["The gradients are for atoms at rest. Vzz is the tensor's principal value of largest size. A coupling is the size of eQVzz/h, for the isotope's tabulated quadrupole moment Q (Stone, IAEA, INDC(NDS)-0833, 2021).", "Spin–orbit coupling is left out, which can move the gradients at and beside In. In our tests it moved some heavy elements' by next to nothing, and Bi's in Bi₂Se₃ by over half.", "The gradient at Ni is less sure than the known error says. In our repeats of gradients over 0.3 × 10²¹ V/m² that passed our other checks, our DFT code's and VASP's sizes differed by over a quarter at 17 of 48 sites of Ni and 12 of 44 of Ir, against 4% of all others."], "caution": "Some of these results are doubtful; see the notes after them.", "structure": {"cell": {"a": 7.523, "c": 3.121}, "sites": [["Mg", "3f", 0.2791, 0, 0], ["Ni", "2c", "1/3", "2/3", 0], ["Rh", "1b", 0, 0, 0.5], ["In", "3g", 0.6185, 0, 0.5]], "relaxed_in": "r²SCAN", "starting_structure": "a calculated one from the Alexandria database"}, "values": {"sites": {"Mg": {"Vzz_1e21_V_per_m2": -1.22, "asymmetry": 0.36, "isotope": "25Mg", "quadrupole_coupling_size_MHz": 5.87, "highest_NQR_line_MHz": 1.72}, "Ni": {"Vzz_1e21_V_per_m2": 1.53, "asymmetry": 0.0, "isotope": "61Ni", "quadrupole_coupling_size_MHz": 6.01, "highest_NQR_line_MHz": 3.0}, "Rh": {"Vzz_1e21_V_per_m2": 2.91, "asymmetry": 0.0}, "In": {"Vzz_1e21_V_per_m2": 5.99, "asymmetry": 0.22, "Vzz_axis": "along c (towards a neighbouring In)", "isotope": "115In", "quadrupole_coupling_size_MHz": 112, "highest_NQR_line_MHz": 18.6}}}, "ground_state": {"method": "r²SCAN", "program": "our DFT code", "energy_above_hull_meV_per_atom": 106, "magnetic_order": "none"}, "notes_on_the_results": {"notes": ["By Löwdin's projections, In's p orbital along the axis of Vzz holds 0.82 electrons, and the two across it 0.98 each on average. These counts move charge from anions to cations, so they compare only between sites with like neighbours, and to about 0.03 electron. In our tests an imbalance of under 0.2 electron followed the gradient poorly.", "At Mg, Ni and Rh, a coarser mesh of k-points may change the gradient by up to a quarter, or by 0.04 × 10²¹ V/m² where it is small."]}, "run_times": {"this_property": ["Our DFT code, r²SCAN single point with electric field gradients (9 atoms, 3,146 k-points): 12 s on 16 vCPUs (AMD EPYC).", "Our DFT code, r²SCAN single point with electric field gradients (9 atoms, 1,620 k-points): 58 s on 4 vCPUs (Intel Xeon).", "Our DFT code, r²SCAN single point (9 atoms, 784 k-points): 48 s on 4 vCPUs (Intel Xeon).", "Together these used 10 vCPU-minutes."]}}